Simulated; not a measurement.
{"formula": "SrVO3", "space_group": "P2_1/m", "property": "band gap", "method": {"name": "HSE06, without phonons or spin–orbit coupling", "program": "dft", "known_error": "In our tests on seven magnetic oxides of Ti or V, HSE06's gap was 0.9 to 2.2 eV wider than the measured one."}, "notes": ["Excitations within a partly filled d shell can absorb light far below this gap.", "Coordinates of k are in the reciprocal axes of the conventional cell.", "The remaining notes are on the crystal's structure and ground state.", "r²SCAN+U can choose the wrong magnetic order, or give one to a crystal that really has none.", "A U can give moments to a compound with one d electron that really has none, as it does the metal SrVO₃, and VO₂, whose ions really pair."], "caution": "The crystal's structure or ground state is in some doubt; see the notes after the results.", "structure": {"cell": {"a": 5.842, "b": 4.006, "c": 6.905, "beta": 110.38}, "sites": [["Sr", "2e", 0.0146, 0.25, 0.2623], ["V", "2e", 0.4977, 0.25, 0.8392], ["O", "2e", 0.2083, 0.25, 0.6437], ["O", "2e", 0.5169, 0.25, 0.1179], ["O", "2e", 0.7944, 0.25, 0.8356]], "relaxed_in": "r²SCAN+U (U = 1 eV on V)", "starting_structure": "a calculated one from the Open Quantum Materials Database"}, "values": {"band_gap_eV": 2.56, "gap_type": "direct", "valence_top_at": "zone-boundary point k = (0, 0, 0.5)", "conduction_bottom_at": "zone-boundary point k = (0, 0, 0.5)", "least_direct_gap_eV": 2.56, "sizes_of_the_largest_moments_within_atomic_spheres_μB": {"V": 0.74}}, "ground_state": {"method": "r²SCAN+U", "program": "dft", "energy_above_hull_meV_per_atom": 24, "band_gap_eV": 1.13, "magnetic_order": "ferromagnetic", "kind_of_order_is_decided_in_this_method": false}, "notes_on_the_results": {"notes": ["Both edges belong to the majority spin.", "The remaining notes are on the crystal's structure and ground state.", "The crystal lies 24 meV per atom above another structure of this formula, one built by analogy with a form of CaVO₃, in space group Cmmm.", "Another structure of this formula, a measured one (COD 1512117) in space group Pm-3m, lies 12 meV per atom below the crystal.", "The magnetic order is undecided, since the lowest states are too close to rank with confidence.", "The gap depends on the order: in r²SCAN+U and on the same k-points, another state, with opposed spins and no net moment, has a gap that is 0.08 eV wider."]}, "run_times": {"this_property": ["HSE06 single point with band energies (10 atoms, 48 k-points, bands at 3 k-points, spin-polarised): 61 s on 16 vCPUs (AMD EPYC)."]}}